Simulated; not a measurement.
{"formula": "Bi2MnGeS6", "space_group": "R3", "property": "band gap and magnetic moments under pressure", "method": {"name": "r²SCAN, from cells of slightly less and more volume with the shape and atoms relaxed, at 0 K", "program": "dft", "known_error": "In our tests of r²SCAN on nine mostly stiff crystals without moments, the gap's dE/d ln V was on average 1.0 eV from the measured one and its dE/dP 7 meV per GPa, though a soft crystal's error per GPa can be many times that, and those tests say nothing of a magnet's slopes."}, "notes": ["The slopes leave out spin–orbit coupling, which can change them.", "The remaining notes are on the crystal's structure and ground state.", "Without spin–orbit coupling, the gap in r²SCAN of a compound of Pb, Bi or Po can be far wider than the real one, as it is in PbTe and Bi₂Te₃.", "r²SCAN can choose the wrong magnetic order, or give one to a crystal that really has none."], "caution": "Some of these results are doubtful; see the notes after them.", "structure": {"cell": {"a": 6.749, "c": 17.117}, "sites": [["Bi", "3a", 0, 0, 0], ["Bi", "3a", 0, 0, 0.5018], ["Mn", "3a", 0, 0, 0.7111], ["Ge", "3a", 0, 0, 0.2063], ["S", "9b", -0.0224, 0.5865, 0.4454], ["S", "9b", 0.0785, 0.337, 0.2782]], "relaxed_in": "r²SCAN", "starting_structure": "a calculated one from the Alexandria database"}, "values": {"gap_slope_with_pressure_meV_per_GPa": -57.4, "gap_slope_with_log_volume_eV": 2.98, "least_direct_gap_slope_with_log_volume_eV": 0.65, "log_moment_slope_with_log_volume": 0.22, "hydrostatic_bulk_modulus_GPa": 51.8}, "ground_state": {"method": "r²SCAN", "program": "dft", "energy_above_hull_meV_per_atom": 123, "band_gap_eV": 0.59, "band_gap_with_spin_orbit_eV": 0.57, "magnetic_order": "antiferromagnetic"}, "notes_on_the_results": {"notes": ["With 2% less and more volume (steps of 0.02 in ln V), and the shape and atoms relaxed, in the same magnetic order, the pressure changes by +1.10 and −0.98 GPa, which is a bulk modulus of 51.8 GPa. Each 1% of volume changes a by 0.23% and c by 0.54%.", "The r²SCAN gap changes by −61 meV when squeezed and by +58 meV when stretched, so dE/d ln V is 2.98 eV and dE/dP is −57.4 meV per GPa.", "The least direct gap changes by −14 meV when squeezed and by +12 meV when stretched, so its dE/d ln V is 0.65 eV and its dE/dP is −12.5 meV per GPa.", "The integral of the spin density's size, which is 0.49 μB per atom, changes by −0.46% when squeezed and by +0.43% when stretched, so d ln m/d ln V is 0.22.", "A slope of under 1 eV in the volume is within the method's error, so even its sign is unsure.", "The remaining notes are on the crystal's structure and ground state.", "In its magnetic order, a distortion strains the crystal by up to 0.5% and shifts atoms by up to 0.01 Å, which is averaged out in the structure that is given."]}, "run_times": {"this_property": ["r²SCAN relaxation in a fixed cell, 9 runs (20 atoms, 90 k-points, spin-polarised): from 59 s to 1.9 min (both of those: 6 steps) on 16 vCPUs, summing to 12 min.", "r²SCAN single point with band energies, 3 runs (20 atoms, 90 k-points, spin-polarised): from 36 s (bands at 50 k-points) to 39 s (bands at 46 k-points) on 16 vCPUs (AMD EPYC), summing to 1.9 min.", "Together these used 3.7 vCPU-hours."]}}